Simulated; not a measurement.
{"formula": "LaYZn2Ga2", "space_group": "P3m1", "property": "plasma frequency and Fermi velocity", "method": {"name": "r²SCAN", "program": "The DFT code and BoltzTraP2 26.3.1", "known_error": "In our tests on 28 metals, its plasma frequencies missed the measured ones by 13% in the median and were mostly too high, most of all in the magnets Fe and FeSn, at 1.7 and 2.6 times the measured."}, "notes": ["BoltzTraP2 interpolated the bands from 202 irreducible k-points. The sums over the Fermi surface are at 300 K, without spin–orbit coupling. The plasma frequency is Drude's, unscreened. All electrons are taken to have one mean free path λ, which isn't calculated. Correlations that make electrons heavier are left out."], "structure": {"cell": {"a": 4.44, "c": 7.58}, "sites": [["La", "1a", 0, 0, 0], ["Y", "1a", 0, 0, 0.4978], ["Zn", "1b", "1/3", "2/3", 0.3015], ["Zn", "1c", "2/3", "1/3", 0.75], ["Ga", "1b", "1/3", "2/3", 0.7019], ["Ga", "1c", "2/3", "1/3", 0.2377]], "relaxed_in": "r²SCAN", "starting_structure": "a calculated one from the Open Quantum Materials Database"}, "values": {"plasma_frequency_eV": 2.14, "rms_fermi_velocity_1e5_m_per_s": 5.14, "resistivity_times_mean_free_path_1e-16_ohm_m2": 58.8, "lowest_plasma_frequency_eV": 1.13, "highest_plasma_frequency_eV": 2.49, "resistivity_times_mean_free_path_along_best_axis_1e-16_ohm_m2": 44.8, "resistivity_times_mean_free_path_along_worst_axis_1e-16_ohm_m2": 158}, "ground_state": {"method": "r²SCAN", "program": "dft", "energy_above_hull_meV_per_atom": 0, "magnetic_order": "none"}, "notes_on_the_results": {"notes": ["The plasma frequency is 2.49 eV in the ab plane and 1.13 along c, with a root mean square of 2.14. On their own k-mesh, these sums have 0.14 states per eV and atom at the Fermi level.", "The resistivity times λ is 44.8 × 10⁻¹⁶ Ω m² in the ab plane and 158 along c, with a harmonic mean of 58.8."]}, "run_times": {"this_property": ["r²SCAN single point with band energies, 2 runs (6 atoms, 450 k-points): 20 s (bands at 76 k-points) and 29 s (bands at 202 k-points) on 4 vCPUs (AMD EPYC).", "r²SCAN single point with band energies (6 atoms, 450 k-points, bands at 320 k-points): 13 s on 16 vCPUs (AMD EPYC).", "BoltzTraP2, band interpolation and Boltzmann transport, 2 runs (6 atoms, 5 bands): 4 s (202 irreducible k-points) and 5 s (76 irreducible k-points) on 4 vCPUs (AMD EPYC).", "Together these used 7.3 vCPU-minutes."]}}